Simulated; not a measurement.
{"formula": "HgBeTe2", "space_group": "I-42d", "property": "point defect", "of": {"defect": "Te on Hg's site"}, "method": {"name": "r²SCAN+rVV10 supercell at one k-point, searched from several starting structures in PBEsol, corrected for its size, and set against HSE06's band edges", "program": "VASP 6.6.1, with our DFT code for the band edges and the permittivity, and pydefect 0.10.1 for the correction", "known_error": "This sort of defect wasn't checked systematically, but donors' levels deeper than 0.1 eV were 0.4 eV from measured ones on average, and anion vacancies' 0.6 eV; formation energies were 0.5 eV off for Schottky and Frenkel pairs, nearly all in halides, and a like calculation of neutral oxygen vacancies was 0.8 eV off."}, "notes": ["Charges from +4 to −2 were calculated, in a supercell of 48 atoms whose images lie 11.3 Å apart. There, at one mean-value k-point, away from Γ, VASP relaxed 24 defect structures with PBEsol, and then, with r²SCAN+rVV10, the best at each charge that the defect held. A relaxation stops, often at its first step in the second functional, once it is predicted to gain under 4 meV more in the first or 8 meV in the second, and that gain is counted. One that runs out of steps may have up to 50 meV left. The size correction (after Kumagai and Oba) uses a static permittivity of 14.5 to 15.0 by axis.", "The remaining notes are on the crystal's structure and ground state.", "The gap in r²SCAN+rVV10 is typically 20 to 30% too narrow, by our tests.", "With spin–orbit coupling a gap in r²SCAN+rVV10 is usually too narrow, so it needn't be nearer the real one than the gap without."], "caution": "Some of these results are doubtful; see the notes after them.", "structure": {"cell": {"a": 6.127, "c": 11.804}, "sites": [["Hg", "4a", 0, 0, 0], ["Be", "4b", 0, 0, 0.5], ["Te", "8d", 0.3021, 0.25, 0.125]], "relaxed_in": "r²SCAN+rVV10", "starting_structure": "a calculated one from the Alexandria database"}, "values": {"host_band_gap_eV": 1.91, "stable_charges": [2, 1, 0, -1, -2], "transition_levels": [{"charges": "+2/+1", "above_valence_band_eV": 0.09, "below_conduction_band_eV": 1.81}, {"charges": "+1/0", "above_valence_band_eV": 0.44, "below_conduction_band_eV": 1.46}, {"charges": "0/-1", "above_valence_band_eV": 1.33, "below_conduction_band_eV": 0.57}, {"charges": "-1/-2", "above_valence_band_eV": 1.42, "below_conduction_band_eV": 0.49}], "formation_energy_with_fermi_level_at_valence_band_top_eV": {"+2": 1.01, "+1": 1.1, "0": 1.55, "-1": 2.88, "-2": 4.3}, "formation_energy_with_fermi_level_in_mid_gap_eV": 1.55, "growth_for_these_energies": {"favours_the_defect": "most", "chemical_potentials_from_elements_at_0_K_eV": {"Te": 0.0, "Hg": -0.32}, "in_equilibrium_with": ["the phases into which the crystal would decompose, in its place", "elemental Te", "solid HgTe from the Materials Project"]}, "opposite_growth": {"chemical_potentials_from_elements_at_0_K_eV": {"Te": -0.32, "Hg": 0.0}, "in_equilibrium_with": ["the phases into which the crystal would decompose, in its place", "elemental Hg", "solid HgTe from the Materials Project"], "adds_to_formation_energy_eV": 0.64}, "unpaired_electrons": {"+2": 0, "+1": 1, "0": 0, "-1": 1, "-2": 0}, "capture_of_a_carrier": {"charge_before": -1, "captures": "hole", "zero_phonon_line_eV": 1.33, "relaxation_energy_eV": 0.58, "mean_phonon_energy_meV": 12, "huang_rhys_factor": 46.5, "classical_barrier_to_nonradiative_capture_eV": 0.25, "emission_peak_if_radiative_eV": 0.76, "emission_width_at_300_K_eV": 0.41}}, "ground_state": {"method": "r²SCAN+rVV10", "program": "our DFT code", "energy_above_hull_meV_per_atom": 13, "magnetic_order": "none"}, "notes_on_the_results": {"notes": ["Aligned by the mean electrostatic potential, HSE06's valence-band top lies 0.24 eV below r²SCAN+rVV10's, and its conduction-band bottom 0.22 eV above r²SCAN+rVV10's, whose gap is 1.44 eV with the supercell's settings. These values leave out spin–orbit coupling, which narrows the ground state's gap by 0.27 eV. Unless it is said below, a deep level stays put while those edges move, so its depth changes by that edge's shift.", "At a charge of +2, it has 4 Te at 2.95 to 3.01 Å, where Hg had 4 Te at 2.82 Å. At a charge of +1, with one unpaired electron and 81% of the atoms' spin on two Te, it has 4 Te at 2.88 to 3.35 Å, where Hg had 4 Te at 2.82 Å, and lies 0.6 Å off the site. At a charge of 0, it has 3 Te at 2.81 to 2.96 Å, where Hg had 4 Te at 2.82 Å (of which 1 Te is now 3.61 Å away), and lies 0.9 Å off the site. At a charge of −1, with one unpaired electron and 76% of the atoms' spin on two Te, it has 3 Te at 2.88 to 3.24 Å and 1 Hg at 3.48 Å, where Hg had 4 Te at 2.82 Å (of which 1 Te is now 3.60 Å away), and lies 1.1 Å off the site. At a charge of −2, it has 2 Te at 2.72 to 3.17 Å and 1 Hg at 2.82 Å, where Hg had 4 Te at 2.82 Å (of which 2 Te are now 3.49 to 3.69 Å away), and lies 1.4 Å off the site, and one Te atom has moved 1.0 Å away from the defect's site.", "These energies put the crystal 13 meV per atom above its competing phases of other formulas, which is within the functional's error, so it is taken as level with them, which narrows the chemical potentials' range or fixes them.", "At a charge of −1 the defect can capture a hole from the valence-band top, which frees 1.33 eV. The atoms then move, by 10.4 amu^½ Å in mass-weighted distance, and give 0.58 eV to phonons, so the emission peaks at 0.76 eV. Of that relaxation, 0.06 eV is the correction for the cell's size, mostly for the ions' polarisation beyond it. The motion and its forces are only those within the cell. By the forces that set off that motion, the phonons' mean energy is 12 meV, and so the Huang–Rhys factor is 46. That makes the band 0.20 eV wide at half its height in the cold, and 0.41 eV at 300 K. The two states' parabolas cross 0.25 eV up, which is the classical barrier to capture without light. Any error in HSE06's gap passes into these energies. Stiff modes rule the phonons' mean energy, so the Huang–Rhys factor is a lower bound. In our tests in GaN, this method's emission peaks were 0.15 to 0.9 eV too low.", "That near the valence-band top, and at so high a charge, (+2/+1) may not lie in the gap at all, given the error of the correction for the cell's size.", "The level (+2/+1) lies inside r²SCAN's own valence band, and would leave the gap if it moved with that edge to HSE06's. The charge −1 is stable by only 0.04 eV, which is within this method's error, so it may not be stable at all. Only the nearest neighbours are listed, so longer bonds may be left out."]}, "run_times": {"this_property": ["Our DFT code, r²SCAN single point, 2 runs (8 atoms): 9 s (75 k-points) and 15 s (200 k-points) on 4 vCPUs (AMD EPYC).", "Our DFT code, r²SCAN single point with band energies, 3 runs (8 atoms): from 8 s (5×5×5 k-mesh, bands at 4 k-points) to 14 s (75 k-points, bands at 19 k-points) on 4 vCPUs (AMD EPYC), summing to 36 s.", "Our DFT code, HSE06 single point with band energies (8 atoms, 75 k-points, bands at 3 k-points): 49 s on 16 vCPUs (AMD EPYC).", "Our DFT code, r²SCAN DFPT Γ-point phonons, permittivity and Born charges with their ground state (8 atoms, 5×5×5 k-mesh, 7×7×7 k-mesh for the density and further k-points of its own for the field's response): 84 s on 16 vCPUs (AMD EPYC).", "pydefect, finite-size charge corrections, 24 runs: 2 to 4 s each on 4 vCPUs, summing to 53 s.", "Its runs, timed or not, include those on the perfect crystal, and any on an element, but not those behind its hull of competing phases."]}}